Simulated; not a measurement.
{"material": "amorphous Hf₀.₇Ta₀.₃O₂.₁₅ on GaN", "family": "amorphous insulators on GaN and silicon carbide", "design": {"channel": "GaN", "host": "Hf", "guest": "Ta", "share": 0.3, "nitrogen": 0}, "what": "one cell of amorphous Hf₀.₇Ta₀.₃O₂.₁₅", "formula": "Hf23Ta10O71", "method": "Quenched from the melt with the learned potential PET-MAD, which also gave the vibrations, and relaxed with its cell in r²SCAN (our DFT code). The gap with vibrations is from one snapshot, so its difference from the gap at rest is noisy. A gap is at Γ. It passes over one filled level for every 20 anions, and up to as many empty ones that are spread over fewer than ten atoms. The optical permittivity is from r²SCAN in VASP.", "check_against_measurements": {"summary": "Barriers for holes were compared with 18 photoemission values from three groups, mostly of simple oxides on GaN. A change of insulator within one group's values was 0.63 eV off, against 1.03 eV for predicting no change, but among the metal oxides alone it was hardly better than predicting no change. Barriers for electrons failed the same check (1.6 eV off, no better than no change), and oxynitrides, the interface's own dipole and the other properties are unchecked.", "properties": {"barrier for holes": {"bar": "missed, with an error in a change of 0.63 eV, where 0.5 was allowed and predicting no change gives 1.03", "least_change_taken_as_resolved": "0.65 eV"}}, "failed": {"barrier for electrons": "an error in a change of 1.63 eV, against a bar of 0.50 and 1.60 for predicting no change"}}, "known_limit": "Against 12 measured cases on GaN and SiC, ten of this method's conduction edges were within about 0.8 eV, as often high as low. MgO's was about 3 eV too low, and that of an oxide of Al and Ti 1.5 eV too high. So a change in the barrier for electrons between insulators was no better than predicting none.", "caveats": ["By our own rule, a cell is partly crystallised if its cations' strongest Bragg peak is over half a perfect crystal's. Glassy ones have 0.15 to 0.4 of it, and some lie between.", "The hybrid's gaps of these glasses can miss those of real films by about 2 eV either way. Silica's is 9.9 eV against a measured 8.9 (Afanas'ev and Stesmans, 2000), and MgO's barriers on GaN are 2.3 eV for holes and 0.1 for electrons, against a measured 1.2 and 2.8 (Supardan and colleagues, 2019)."], "quench_ps": 14.1, "partly_crystallised": false, "density_g_cm3": 8.316, "optical_permittivity_zz": 4.098, "gap_ev": {"r2scan": 4.321, "hse06": 5.425, "dielectric_dependent_pbe0": 6.136, "dielectric_dependent_pbe0_with_vibrations": 5.64}, "cations": {"Hf": {"anions_around": 6.522, "median_bond_angstrom": 2.12}, "Ta": {"anions_around": 5.6, "median_bond_angstrom": 1.973}}, "largest_force_left_ev_angstrom": 0.044, "structure_from_learned_potential": {"lattice_angstrom": [[11.223, 0.0, 0.0], [0.0, 11.223, 0.0], [0.0, 0.0, 11.223]], "sites_fractional": [["O", 0.1834, 0.4145, 0.04], ["O", 0.4192, 0.2504, 0.1316], ["O", 0.5554, 0.087, 0.3117], ["O", 0.2912, 0.7594, 0.1332], ["O", 0.3264, 0.0129, 0.5784], ["O", 0.9717, 0.3018, 0.2452], ["O", 0.8483, 0.2468, 0.0477], ["O", 0.3078, 0.5643, 0.9503], ["Hf", 0.6018, 0.4778, 0.8004], ["O", 0.3477, 0.027, 0.2393], ["Hf", 0.2384, 0.5846, 0.1183], ["O", 0.1215, 0.1359, 0.5167], ["O", 0.9092, 0.1921, 0.8179], ["Ta", 0.8272, 0.3205, 0.8833], ["Ta", 0.2879, 0.4039, 0.8867], ["O", 0.4707, 0.572, 0.4905], ["Hf", 0.2232, 0.8915, 0.2385], ["O", 0.3049, 0.2636, 0.6423], ["O", 0.1907, 0.7549, 0.9296], ["O", 0.0749, 0.795, 0.2897], ["Hf", 0.1186, 0.2934, 0.6324], ["Hf", 0.0767, 0.1841, 0.3496], ["Hf", 0.3167, 0.8768, 0.9633], ["O", 0.521, 0.8621, 0.2979], ["O", 0.449, 0.1072, 0.7853], ["O", 0.4267, 0.3406, 0.401], ["Hf", 0.799, 0.3576, 0.2814], ["O", 0.6927, 0.9332, 0.1542], ["O", 0.495, 0.8533, 0.0124], ["O", 0.4905, 0.8325, 0.5388], ["Hf", 0.5043, 0.1961, 0.9299], ["O", 0.1555, 0.3704, 0.7955], ["O", 0.3053, 0.2329, 0.9348], ["O", 0.9169, 0.1033, 0.4058], ["O", 0.471, 0.3732, 0.8846], ["O", 0.232, 0.988, 0.838], ["Hf", 0.5178, 0.0, 0.1574], ["O", 0.918, 0.0124, 0.1691], ["O", 0.2846, 0.8534, 0.4025], ["Hf", 0.5599, 0.7794, 0.8629], ["O", 0.0047, 0.9071, 0.5044], ["O", 0.1853, 0.2286, 0.203], ["O", 0.1978, 0.9787, 0.0715], ["Ta", 0.6805, 0.803, 0.2797], ["Hf", 0.9693, 0.6295, 0.2652], ["Hf", 0.8523, 0.3976, 0.566], ["Hf", 0.9399, 0.9294, 0.3241], ["O", 0.0622, 0.6278, 0.8078], ["O", 0.7585, 0.9385, 0.3787], ["O", 0.6728, 0.2048, 0.8438], ["Ta", 0.5659, 0.6906, 0.5438], ["O", 0.1142, 0.1324, 0.7301], ["Hf", 0.0331, 0.3176, 0.0762], ["Ta", 0.4649, 0.3683, 0.2424], ["O", 0.6583, 0.9081, 0.798], ["O", 0.6502, 0.6791, 0.172], ["O", 0.2029, 0.7595, 0.644], ["O", 0.6974, 0.4204, 0.9549], ["O", 0.5488, 0.405, 0.6493], ["O", 0.6853, 0.7046, 0.4284], ["O", 0.0255, 0.4584, 0.6011], ["O", 0.615, 0.1201, 0.0554], ["Ta", 0.0101, 0.7099, 0.9414], ["Hf", 0.7284, 0.5731, 0.0544], ["O", 0.3784, 0.5006, 0.1979], ["O", 0.0016, 0.8731, 0.9369], ["O", 0.7563, 0.183, 0.2506], ["O", 0.8452, 0.669, 0.9673], ["O", 0.9416, 0.2547, 0.5958], ["Hf", 0.7565, 0.0506, 0.7771], ["Ta", 0.1094, 0.5003, 0.4515], ["O", 0.6012, 0.6498, 0.7066], ["O", 0.8363, 0.0333, 0.9475], ["O", 0.7824, 0.0845, 0.601], ["O", 0.5973, 0.6175, 0.9286], ["O", 0.4029, 0.0525, 0.0153], ["O", 0.3892, 0.7804, 0.8155], ["Ta", 0.7859, 0.0849, 0.1016], ["O", 0.5637, 0.0673, 0.527], ["O", 0.0559, 0.6417, 0.0957], ["Hf", 0.3985, 0.4183, 0.567], ["O", 0.9284, 0.9765, 0.7392], ["Ta", 0.2994, 0.0952, 0.7132], ["O", 0.8566, 0.7685, 0.2611], ["O", 0.1071, 0.0166, 0.3018], ["O", 0.1417, 0.3341, 0.4408], ["O", 0.3368, 0.5048, 0.7386], ["O", 0.0936, 0.1675, 0.0014], ["Hf", 0.1403, 0.7967, 0.4906], ["Hf", 0.7049, 0.1095, 0.4266], ["Ta", 0.2608, 0.1412, 0.0814], ["Hf", 0.244, 0.6627, 0.7812], ["O", 0.0311, 0.6559, 0.4517], ["Hf", 0.4463, 0.9795, 0.4356], ["O", 0.6271, 0.4064, 0.2215], ["O", 0.1321, 0.5332, 0.278], ["O", 0.8518, 0.5116, 0.1771], ["O", 0.2511, 0.5308, 0.5208], ["O", 0.7461, 0.3056, 0.4499], ["Hf", 0.9664, 0.0665, 0.587], ["O", 0.952, 0.4123, 0.9427], ["Hf", 0.0287, 0.0396, 0.876], ["O", 0.9009, 0.4752, 0.4003], ["O", 0.7772, 0.4211, 0.7352]]}, "structure_after_r2scan": {"lattice_angstrom": [[11.206, -0.199, 0.129], [-0.199, 11.278, -0.038], [0.129, -0.038, 11.145]], "sites_fractional": [["O", 0.1856, 0.4155, 0.0421], ["O", 0.4264, 0.2532, 0.1254], ["O", 0.5525, 0.0787, 0.316], ["O", 0.2879, 0.7629, 0.1301], ["O", 0.3214, 0.013, 0.5789], ["O", 0.9724, 0.3028, 0.2432], ["O", 0.8462, 0.2471, 0.0481], ["O", 0.3087, 0.5682, 0.9484], ["Hf", 0.6061, 0.4787, 0.7999], ["O", 0.3434, 0.0322, 0.2254], ["Hf", 0.24, 0.5866, 0.1202], ["O", 0.1228, 0.141, 0.5133], ["O", 0.9052, 0.195, 0.8123], ["Ta", 0.8272, 0.3203, 0.8838], ["Ta", 0.2928, 0.4058, 0.8883], ["O", 0.474, 0.5723, 0.4879], ["Hf", 0.2192, 0.8936, 0.236], ["O", 0.3046, 0.2668, 0.6369], ["O", 0.1897, 0.7537, 0.9242], ["O", 0.0712, 0.7973, 0.2927], ["Hf", 0.1193, 0.2964, 0.6321], ["Hf", 0.0757, 0.1869, 0.3474], ["Hf", 0.3153, 0.8771, 0.9576], ["O", 0.5167, 0.8574, 0.2984], ["O", 0.4457, 0.1177, 0.7822], ["O", 0.4281, 0.3428, 0.3957], ["Hf", 0.8013, 0.3573, 0.2809], ["O", 0.6911, 0.9308, 0.1518], ["O", 0.4906, 0.8531, 0.0144], ["O", 0.4865, 0.8285, 0.5457], ["Hf", 0.5056, 0.1978, 0.9325], ["O", 0.1614, 0.3724, 0.7961], ["O", 0.3031, 0.2329, 0.9364], ["O", 0.9162, 0.1037, 0.4063], ["O", 0.4725, 0.3732, 0.8837], ["O", 0.2288, 0.9889, 0.8346], ["Hf", 0.5148, 0.9964, 0.1549], ["O", 0.9161, 0.015, 0.1715], ["O", 0.2814, 0.8603, 0.4003], ["Hf", 0.5592, 0.7739, 0.8679], ["O", 0.0002, 0.9099, 0.5059], ["O", 0.1896, 0.23, 0.2009], ["O", 0.1918, 0.9749, 0.0661], ["Ta", 0.6767, 0.8037, 0.2783], ["Hf", 0.9687, 0.6304, 0.2697], ["Hf", 0.854, 0.3962, 0.5669], ["Hf", 0.9377, 0.9294, 0.3251], ["O", 0.0631, 0.6186, 0.8077], ["O", 0.7557, 0.9395, 0.3776], ["O", 0.673, 0.2022, 0.845], ["Ta", 0.5662, 0.6921, 0.5481], ["O", 0.1124, 0.1355, 0.73], ["Hf", 0.0336, 0.3153, 0.0716], ["Ta", 0.4667, 0.3737, 0.2366], ["O", 0.658, 0.9051, 0.8038], ["O", 0.6448, 0.6762, 0.1749], ["O", 0.203, 0.7589, 0.6439], ["O", 0.6943, 0.4161, 0.9552], ["O", 0.5566, 0.408, 0.6442], ["O", 0.6847, 0.7107, 0.4305], ["O", 0.0263, 0.4594, 0.604], ["O", 0.6159, 0.1165, 0.0562], ["Ta", 0.0094, 0.7023, 0.9413], ["Hf", 0.7223, 0.564, 0.0627], ["O", 0.3815, 0.5027, 0.1921], ["O", 0.9979, 0.8645, 0.9311], ["O", 0.7548, 0.1822, 0.2519], ["O", 0.8453, 0.6569, 0.972], ["O", 0.9425, 0.2562, 0.5918], ["Hf", 0.7561, 0.0502, 0.7795], ["Ta", 0.1145, 0.5052, 0.4558], ["O", 0.6056, 0.6508, 0.7089], ["O", 0.8401, 0.0336, 0.9484], ["O", 0.7819, 0.0815, 0.6025], ["O", 0.5997, 0.6145, 0.933], ["O", 0.4035, 0.052, 0.0088], ["O", 0.3918, 0.7787, 0.8135], ["Ta", 0.7858, 0.0835, 0.1039], ["O", 0.5641, 0.0642, 0.5353], ["O", 0.0572, 0.641, 0.0968], ["Hf", 0.4049, 0.4184, 0.5668], ["O", 0.9257, 0.9773, 0.7398], ["Ta", 0.2969, 0.1002, 0.7126], ["O", 0.8545, 0.7661, 0.2636], ["O", 0.1063, 0.0193, 0.2997], ["O", 0.1363, 0.3401, 0.436], ["O", 0.3488, 0.506, 0.7394], ["O", 0.0896, 0.1634, 0.0023], ["Hf", 0.1375, 0.8049, 0.4954], ["Hf", 0.7049, 0.1084, 0.4296], ["Ta", 0.2595, 0.1369, 0.0804], ["Hf", 0.2441, 0.6584, 0.7775], ["O", 0.0367, 0.6578, 0.4579], ["Hf", 0.4486, 0.973, 0.4434], ["O", 0.6317, 0.412, 0.2153], ["O", 0.1359, 0.5421, 0.2808], ["O", 0.8524, 0.5118, 0.1791], ["O", 0.2552, 0.5263, 0.53], ["O", 0.7472, 0.3027, 0.4505], ["Hf", 0.9655, 0.0691, 0.5876], ["O", 0.956, 0.4108, 0.9415], ["Hf", 0.0278, 0.0331, 0.877], ["O", 0.9023, 0.4779, 0.401], ["O", 0.7802, 0.4206, 0.7369]]}, "run_times": ["r²SCAN and HSE06 on the channel's crystal in our DFT code (4 atoms): 11 s on 16 vCPUs (Intel Xeon).", "melt, quench and vibrations of the glass with PET-MAD, 6 runs (104 atoms): 1,465 to 3,469 s each on 4 vCPUs (AMD EPYC, Intel Xeon).", "r²SCAN relaxation of the glass in our DFT code, 6 runs (104 atoms): 164 to 480 s each on 16 vCPUs (AMD EPYC).", "levels of the glass in our DFT code, once with HSE06 and twice with dielectric-dependent PBE0, 6 runs (104 atoms): 425 to 805 s each on 16 vCPUs (AMD EPYC, Intel Xeon).", "melt and quench of the insulator on the channel with PET-MAD, 10 runs (281 atoms): 638 to 2,534 s each on 16 vCPUs (AMD EPYC, Intel Xeon).", "r²SCAN relaxation of the stack in our DFT code, 10 runs (371 atoms): 444 to 1,851 s each on 16 vCPUs (AMD EPYC, Intel Xeon)."]}